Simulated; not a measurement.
{"fragment": "CH2", "formula": "CH2", "covered_by": "CH3*, 6 in the cell, or 4.8 a nm²", "face": "tetragonal WSi₂(112)", "about": "Part of a network of reactions for the thermal atomic layer deposition of WSi2 on itself. The slab was cut from the crystal at rev-vdW-DF2's lattice (a = 3.226, c = 7.858 Å), and is 8.4 Å thick, with its lowest 57% of atoms held and Si outermost. In rev-vdW-DF2 it had the lowest surface energy of 19 endings of 9 low-index faces that aren't polar, each in its smallest cell, at chemical potentials midway between those of the film's equilibria with its two neighbouring solids. In rev-vdW-DF2's tests of this slab with Cl, CO and an adatom, a finer k-mesh than the energies' moved an energy of adsorption by up to 0.005 eV (0.3%), a wider cell (where the site was the same) by 0.04 eV (2.4%), and more held layers by 0.09 eV (5.5%), where the percentages are of those energies' mean size. Its outer atoms shift off their symmetric places, in patterns that lie within 0.02 eV a cell of one another. The film is taken to be this form of the crystal, though it may grow in another, or be amorphous.", "method": "Plane-wave PAW DFT in our DFT code. rev-vdW-DF2 made the structures and vibrations, from starts that learned potentials proposed, and r²SCAN+rVV10, optB88-vdW and RPBE are single points on those structures. optB88-vdW is close kin to rev-vdW-DF2, so their agreement shows little. RPBE has no dispersion, so it binds large fragments too weakly, to the slab and to each other. A star marks what is adsorbed. Energies are electronic, with no zero-point energy unless they say so. PET-MAD ran with D3 dispersion. The slab is W24Si60, with its lowest 48 atoms held, in a cell of 1.24 nm² by 25 Å, with a dipole correction. Its k-mesh is 2×2 shifted for structures and 3×3 for energies, which are extrapolated from a Gaussian smearing of 0.2 eV. Each energy had a search for lower electronic states. rev-vdW-DF2's also tested for a magnet, and the other methods have spin only where it found one. In a bond or a structure the slab's atoms are marked (s) and the layer's (l), and z is from the slab's highest atom under the layer alone. Atoms count as bonded within 1.22 times the sum of their covalent radii plus 0.1 Å, and hollows of different stacking aren't told apart. Wavenumbers are with the slab held still, so by the reduced mass the stretch of a bond to one of its atoms is too low, by up to about half where that atom is much the lighter. The layer is held still too, so the stretch of a heavy atom's bond to one of its light atoms can be several times too low. The layer's copies are spectators, and whatever the equation names is added to them. Every structure has that same count, which stay whole on the slab but are arranged anew, and its energy is taken against the layer alone, as its own search arranged it, which needn't be the lowest way. What is added can squeeze the spectators into the rest of a small cell, which can cost more than on a wide face at this coverage. Only a metal atom that is added, bare or in a complex, may bond to spectators, and not if one of its ligands is their like. Any other bond to one counts as another species, and so as another step. Whether such a layer would form, or last at a process's temperature, isn't tested here.", "the_layer_alone_in_rev-vdW-DF2": {"copies_by_their_bonds": {"C to 1 Si": 6}}, "known_errors": ["Against 9 binding energies of H, O and small molecules on Ru, Rh and Ir, derived from measurements, the mean absolute error was 0.33 eV (29% of the mean size) in rev-vdW-DF2, 0.49 (43%) in r²SCAN+rVV10, 0.33 (29%) in optB88-vdW and 0.29 (25%) in RPBE. In rev-vdW-DF2, all of them were too strong. RPBE's error is mostly that of NH₃ and two alkanes, which it binds too weakly or not at all. In rev-vdW-DF2, 7 differences between them of over 0.2 eV (0.61 on average) were 25% off, and 100% had the right sign. So rev-vdW-DF2 missed our pass mark (0.2 eV and 25%, with differences under 50% off and 85% right in sign). Trends between faces are barely tested. No measured case had a halogen, a precursor or a large ligand, or was on Mo or a compound.", "That check is of clean faces. Among spectators only two values were checked, water's binding among O on Ru and CO's barrier to burning among O on Rh (with 0.44 of a layer, against the measured 0.5), and the mean absolute error was 0.18 eV (20% of the mean size) in rev-vdW-DF2, 0.33 (37%) in r²SCAN+rVV10, 0.18 (21%) in optB88-vdW and 0.27 (30%) in RPBE. These are too few for a pass.", "A lower arrangement may exist. A fragment that is no step's reactant has seldom had such a start.", "Of 161 random states and tops on covered faces, a search twice as long from another seed found one lower by over 0.1 eV for 29 (18%), by 1.12 eV at most, and only a higher one for 25. It found one for 1 of the 2 that had none.", "In 14 random cases with no spin in the narrower cells, VASP's r²SCAN+rVV10 gave the saddles' heights over their two ends within 0.008 eV of this program's on average (1.0% of their mean size), and 0.04 eV at worst."], "search": "The learned potential PET-MAD relaxed 68 starts, and then 32 changes to the lowest. Some were set aside, as a spectator broke up (16 starts). Another learned potential relaxed the lowest again. DFT relaxed 3 of the proposed structures.", "reaction": "CH4(g) → CH2* + H2(g)", "its_energy_eV": {"covered": {"rev-vdW-DF2": 0.93, "r²SCAN+rVV10": 0.93, "optB88-vdW": 0.92, "RPBE": 1.55, "range": "0.63 eV, 58% of their mean size (0.01 eV without RPBE)", "signs": "agree"}, "clean": {"rev-vdW-DF2": 0.54, "r²SCAN+rVV10": 0.51, "optB88-vdW": 0.54, "RPBE": 0.93}}, "rise_from_the_clean_face_eV": {"rev-vdW-DF2": 0.38, "r²SCAN+rVV10": 0.42, "optB88-vdW": 0.38, "RPBE": 0.62, "range": "0.24 eV, 53% of their mean size (0.04 eV without RPBE)", "signs": "agree"}, "in_rev-vdW-DF2": {"bonded": "C to 2 Si and 1 W; H to 1 W", "bonded_on_the_clean_face": "C to 2 Si", "bonds_to_the_slab_Å": {"C1–Si(s)": [1.88, 1.94], "C1–W(s)": [2.45], "H3–W(s)": [1.97]}, "own_bonds_Å": {"C1–H2": 1.11, "C1–H3": 1.2}, "bader_charge_e": -1.41, "bader_charges_e": {"C1": -1.44, "H2": 0.06, "H3": -0.03}, "work_function_eV": {"the_layer_alone": 4.12, "with_it": 4.0}, "wavenumbers_cm-1": "330 493 601 660 722 885 1510 2001 2933", "to_the_nearest_spectators_Å": ["H3–C(l) 2.79", "H2–H(l) 2.98", "C1–C(l) 2.98"], "structure_Å": "C1 0.00 0.00 0.51; H2 -0.28 0.23 1.56; H3 -0.32 -1.15 0.58; W(s) -0.11 -1.62 -1.32; Si(s) -1.07 1.01 -0.66; Si(s) 1.92 0.06 0.25; C(l) -1.70 -3.19 1.90; H(l) -0.87 3.06 2.28; C(l) 2.55 -0.24 2.02"}, "doubts": ["Some of these results are doubtful; see the notes after them."], "notes_on_the_results": {"doubts": ["CH2* on the clean face moves distant atoms of the slab by up to 0.41 Å, so its energy may include a change of the face itself."]}, "run_times": ["a search for a fragment's layers with the learned potential PET-MAD (156 atoms): 7,983 s on 16 vCPUs (AMD EPYC).", "anneals by molecular dynamics, and relaxations with a learned potential, and not DFT (108 atoms): 103 s on one shared H100.", "relaxations with a learned potential, and not DFT, 2 runs (108 to 111 atoms): 1 s each on one shared H100.", "rev-vdW-DF2 relaxation of a slab in our DFT code, 5 runs (108 to 111 atoms): 72 to 251 s each on 16 vCPUs (AMD EPYC).", "rev-vdW-DF2 single point on a slab in our DFT code, with a search for lower electronic states, 4 runs (108 to 111 atoms): 27 to 310 s each on 16 vCPUs (AMD EPYC).", "a search for a fragment's poses with the learned potential PET-MAD (87 atoms): 122 s on 16 vCPUs (AMD EPYC).", "a search for a fragment's poses among spectators with the learned potential PET-MAD (111 atoms): 288 s on 16 vCPUs (AMD EPYC).", "r²SCAN+rVV10 single point on a slab in our DFT code, with a search for lower electronic states, 2 runs (108 to 111 atoms): 109 to 169 s each on 16 vCPUs (AMD EPYC).", "optB88-vdW single point on a slab in our DFT code, with a search for lower electronic states, 2 runs (108 to 111 atoms): 63 to 166 s each on 16 vCPUs (AMD EPYC, Intel Xeon).", "RPBE single point on a slab in our DFT code, with a search for lower electronic states, 2 runs (108 to 111 atoms): 32 to 45 s each on 16 vCPUs (AMD EPYC).", "rev-vdW-DF2 force constants of an adsorbate by finite differences in our DFT code (111 atoms): 215 s on 16 vCPUs (AMD EPYC)."]}